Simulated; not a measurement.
{"material": "amorphous Mg₂Nb₂O₇ on GaAs", "family": "amorphous insulators on silicon, germanium and other cubic channels", "design": {"channel": "GaAs", "host": "Nb", "guest": "Mg", "share": 0.5, "nitrogen": 0}, "what": "one periodic stack of amorphous Mg₂Nb₂O₇ and GaAs(001), with two interfaces", "formula": "Ga48Mg26Nb26As40O103", "method": "A stack is periodic, with two abrupt interfaces on GaAs(001), and has no native oxide, interlayer, hydrogen or fixed charge. Both of the channel's faces end in Ga. The insulator has just enough extra anions to take the electrons of the faces' cut bonds. The insulator was melted and quenched between the faces by the learned potential PET-MAD, with every mass set to 25 u, under restraints that keep the channel whole, its back bonds free of anions, the anions apart and the film unpolarised. Then r²SCAN relaxed it for up to about eight steps at one k-point, with the channel's inner planes held, and lined up the two sides by the potentials at their atoms. The insulator's edges are medians over 6 cells of the glass alone, which PET-MAD quenched and r²SCAN relaxed. They are from PBE0 with 1/ε∞ of exact exchange, in one snapshot of PET-MAD's zero-point and 300 K vibrations. The channel's edges are HSE06's at r²SCAN's lattice, with the valence edge raised as spin–orbit coupling raises r²SCAN's. The code is our DFT code, but for the channel's lattice and spin–orbit shift and the glass's ε∞, which are VASP's.", "check_against_measurements": {"summary": "This method failed its check, against internal photoemission from one group on 12 channels and photoemission from seven groups on silicon. Between channels, a change in the insulator's conduction edge over the channel's valence edge was 0.68 eV off (root mean square), where 0.5 was allowed and predicting no change gives 0.70. A change of insulator was 0.69 eV off for electrons, against 0.64, and 0.87 for holes, against 0.92. Without silica, both were about twice as far off as predicting no change. Against internal photoemission, the conduction edges of insulators other than silica lay 0.5 eV too low on silicon, on average, and 0.5 eV too high on germanium. Barriers for holes were 0.7 eV too high on average, and Al₂O₃'s and HfO₂'s on silicon 0.9 to 2.3 eV too high. Nine of the alloy channels weren't compared, SiGe among them. The channel's gap, which the barrier for electrons subtracts, is unchecked, as are the density, the permittivity and the bonds.", "properties": {}}, "caveats": ["The potential feels no long-range field, and it sets where the ions near the interface end up, and so the interface's dipole. Melting eight pairs again in r²SCAN moved their mean barriers by up to 0.7 eV, and the standard errors leave that out.", "A stack has a gap if r²SCAN gives it over 0.3 eV at its one k-point. The others are averaged in, and the mean is unsound if they are the majority.", "By our own rule, a cell is partly crystallised if its cations' strongest Bragg peak is over half a perfect crystal's. Glassy ones have 0.15 to 0.4 of it, and some lie between.", "The hybrid's gaps of these glasses can miss those of real films by about 2 eV either way. Silica's is 9.9 eV against a measured 8.9 (Afanas'ev and Stesmans, 2000)."], "this_stack": {"electron_barrier_ev": 1.014, "hole_barrier_ev": 3.436, "r2scan_gap_at_one_k_point_ev": 1.501}, "mean_of_all_stacks": {"electron_barrier_ev": 1.038, "hole_barrier_ev": 3.412, "percent_with_a_gap": 100.0}, "partly_crystallised": false, "strongest_bragg_peak_of_the_cations": 0.234, "mean_atom_of_the_channel_faces": {"bonds_to_insulator_anions": 2.062, "bonds_to_insulator_cations": 0.188, "bonds_along_the_face": 0.0, "share_with_under_four_bonds": 0.0}, "largest_force_left_ev_angstrom": 0.135, "quench_ps": 15.0, "structure_from_learned_potential": {"lattice_angstrom": [[11.336, 0.0, 0.0], [0.0, 11.336, 0.0], [0.0, 0.0, 33.587]], "sites_fractional": [["Ga", 0.0034, 0.9681, 0.4244], ["Ga", 0.2722, 0.2807, 0.4163], ["Ga", 0.0271, 0.5543, 0.4342], ["Ga", 0.2504, 0.7538, 0.4151], ["Ga", 0.4572, 0.9794, 0.423], ["Ga", 0.778, 0.2685, 0.426], ["Ga", 0.4773, 0.4898, 0.4274], ["Ga", 0.7567, 0.7739, 0.4239], ["As", 0.125, 0.3993, 0.3811], ["As", 0.3708, 0.1259, 0.3779], ["As", 0.1278, 0.8772, 0.375], ["As", 0.3746, 0.6166, 0.3785], ["As", 0.6317, 0.3814, 0.3845], ["As", 0.8855, 0.1226, 0.385], ["As", 0.6186, 0.8834, 0.3827], ["As", 0.8737, 0.6263, 0.3843], ["Ga", 0.007, 0.2551, 0.3409], ["Ga", 0.2514, 0.0056, 0.335], ["Ga", 0.9945, 0.7463, 0.3378], ["Ga", 0.25, 0.5005, 0.3356], ["Ga", 0.507, 0.253, 0.3394], ["Ga", 0.7532, 0.003, 0.3399], ["Ga", 0.5031, 0.7489, 0.3392], ["Ga", 0.7511, 0.5012, 0.3391], ["As", 0.125, 0.125, 0.2953], ["As", 0.375, 0.375, 0.2953], ["As", 0.125, 0.625, 0.2953], ["As", 0.375, 0.875, 0.2953], ["As", 0.625, 0.125, 0.2953], ["As", 0.875, 0.375, 0.2953], ["As", 0.625, 0.625, 0.2953], ["As", 0.875, 0.875, 0.2953], ["Ga", 0.0, 0.0, 0.2531], ["Ga", 0.25, 0.25, 0.2531], ["Ga", 0.0, 0.5, 0.2531], ["Ga", 0.25, 0.75, 0.2531], ["Ga", 0.5, 0.0, 0.2531], ["Ga", 0.75, 0.25, 0.2531], ["Ga", 0.5, 0.5, 0.2531], ["Ga", 0.75, 0.75, 0.2531], ["As", 0.125, 0.375, 0.211], ["As", 0.375, 0.125, 0.211], ["As", 0.125, 0.875, 0.211], ["As", 0.375, 0.625, 0.211], ["As", 0.625, 0.375, 0.211], ["As", 0.875, 0.125, 0.211], ["As", 0.625, 0.875, 0.211], ["As", 0.875, 0.625, 0.211], ["Ga", 0.0, 0.25, 0.1688], ["Ga", 0.25, 0.0, 0.1688], ["Ga", 0.0, 0.75, 0.1688], ["Ga", 0.25, 0.5, 0.1688], ["Ga", 0.5, 0.25, 0.1688], ["Ga", 0.75, 0.0, 0.1688], ["Ga", 0.5, 0.75, 0.1688], ["Ga", 0.75, 0.5, 0.1688], ["As", 0.125, 0.125, 0.1266], ["As", 0.375, 0.375, 0.1266], ["As", 0.125, 0.625, 0.1266], ["As", 0.375, 0.875, 0.1266], ["As", 0.625, 0.125, 0.1266], ["As", 0.875, 0.375, 0.1266], ["As", 0.625, 0.625, 0.1266], ["As", 0.875, 0.875, 0.1266], ["Ga", 0.0002, 0.0063, 0.0832], ["Ga", 0.2447, 0.2516, 0.0808], ["Ga", 0.0011, 0.5015, 0.0825], ["Ga", 0.2478, 0.7486, 0.0836], ["Ga", 0.4974, 0.0058, 0.0852], ["Ga", 0.7493, 0.2516, 0.0824], ["Ga", 0.4956, 0.502, 0.086], ["Ga", 0.7525, 0.7487, 0.0861], ["As", 0.1245, 0.3847, 0.0362], ["As", 0.376, 0.1202, 0.0382], ["As", 0.1272, 0.8796, 0.0409], ["As", 0.3778, 0.6244, 0.0416], ["As", 0.6191, 0.3852, 0.0426], ["As", 0.8742, 0.1267, 0.0372], ["As", 0.625, 0.8765, 0.0481], ["As", 0.8737, 0.6304, 0.0413], ["Ga", 0.9942, 0.2598, 0.9938], ["Ga", 0.2884, 0.9554, 0.9975], ["Ga", 0.977, 0.779, 0.0004], ["Ga", 0.2856, 0.4843, 0.995], ["Ga", 0.4881, 0.269, 0.0001], ["Ga", 0.7643, 0.966, 0.003], ["Ga", 0.5072, 0.7567, 0.0036], ["Ga", 0.7037, 0.5511, 0.0033], ["Nb", 0.4693, 0.8398, 0.5841], ["O", 0.0514, 0.293, 0.6793], ["O", 0.4712, 0.0187, 0.8932], ["O", 0.0932, 0.7306, 0.7917], ["O", 0.5724, 0.3206, 0.6963], ["O", 0.8763, 0.8211, 0.754], ["Nb", 0.2761, 0.6166, 0.6895], ["O", 0.4784, 0.0122, 0.58], ["O", 0.9112, 0.4802, 0.6175], ["Mg", 0.4318, 0.905, 0.801], ["O", 0.4687, 0.2318, 0.5279], ["O", 0.7349, 0.8756, 0.6802], ["O", 0.8273, 0.0002, 0.6166], ["O", 0.8199, 0.6197, 0.9106], ["O", 0.0346, 0.5293, 0.9432], ["O", 0.1196, 0.5695, 0.6853], ["Mg", 0.4107, 0.3115, 0.7139], ["Nb", 0.5813, 0.3258, 0.5626], ["O", 0.4847, 0.5035, 0.7912], ["O", 0.7973, 0.2239, 0.6603], ["Nb", 0.6326, 0.2721, 0.6495], ["Nb", 0.5519, 0.3866, 0.8197], ["O", 0.2176, 0.5589, 0.5557], ["Nb", 0.8831, 0.4729, 0.93], ["O", 0.2548, 0.7689, 0.8961], ["O", 0.8646, 0.4049, 0.8803], ["O", 0.9094, 0.2909, 0.7493], ["O", 0.3872, 0.572, 0.6509], ["Nb", 0.3333, 0.5513, 0.5923], ["Nb", 0.6177, 0.7626, 0.677], ["Nb", 0.8019, 0.602, 0.6023], ["O", 0.8632, 0.8457, 0.5351], ["O", 0.637, 0.423, 0.5245], ["Mg", 0.3137, 0.293, 0.5473], ["Nb", 0.2156, 0.8534, 0.6346], ["O", 0.6501, 0.853, 0.5829], ["Mg", 0.4179, 0.3215, 0.9187], ["Mg", 0.7416, 0.7578, 0.9354], ["O", 0.3054, 0.8007, 0.8152], ["O", 0.2538, 0.8111, 0.6917], ["O", 0.4014, 0.3484, 0.4445], ["O", 0.931, 0.2995, 0.9459], ["O", 0.0709, 0.7485, 0.5302], ["O", 0.4398, 0.1113, 0.7212], ["O", 0.3029, 0.956, 0.7559], ["O", 0.2425, 0.169, 0.5833], ["Mg", 0.4376, 0.7437, 0.4814], ["O", 0.2393, 0.135, 0.8232], ["O", 0.6947, 0.6516, 0.6416], ["O", 0.2817, 0.764, 0.5064], ["Nb", 0.7868, 0.0416, 0.6682], ["O", 0.0774, 0.9153, 0.4764], ["O", 0.2859, 0.0221, 0.5136], ["O", 0.1546, 0.2167, 0.4505], ["Nb", 0.8484, 0.3333, 0.7954], ["O", 0.9193, 0.6311, 0.4761], ["O", 0.4871, 0.8083, 0.6385], ["O", 0.1501, 0.2945, 0.5294], ["Nb", 0.049, 0.3028, 0.4803], ["O", 0.3378, 0.6623, 0.7397], ["Nb", 0.7009, 0.8301, 0.8325], ["O", 0.9138, 0.337, 0.4491], ["O", 0.2923, 0.4413, 0.7085], ["O", 0.8083, 0.7102, 0.8266], ["O", 0.0774, 0.7592, 0.9577], ["Mg", 0.6561, 0.0448, 0.591], ["Mg", 0.3723, 0.1318, 0.6197], ["O", 0.2675, 0.5629, 0.947], ["O", 0.2089, 0.6867, 0.6269], ["Mg", 0.4576, 0.0493, 0.521], ["O", 0.0418, 0.1285, 0.8909], ["Nb", 0.1984, 0.3599, 0.6693], ["Nb", 0.1677, 0.1264, 0.9256], ["O", 0.9235, 0.7089, 0.6064], ["O", 0.6278, 0.6766, 0.9761], ["O", 0.1373, 0.6768, 0.4472], ["Nb", 0.0886, 0.1573, 0.5613], ["Mg", 0.3938, 0.1429, 0.856], ["Mg", 0.6584, 0.5795, 0.5017], ["O", 0.5137, 0.8429, 0.523], ["O", 0.9225, 0.0431, 0.7019], ["O", 0.6959, 0.2274, 0.4696], ["O", 0.6747, 0.2884, 0.7916], ["O", 0.6058, 0.6697, 0.7198], ["Mg", 0.9272, 0.3163, 0.6383], ["Mg", 0.9449, 0.8862, 0.5903], ["Nb", 0.1603, 0.7823, 0.8423], ["Mg", 0.5869, 0.1448, 0.7628], ["O", 0.7366, 0.6332, 0.5525], ["O", 0.7189, 0.0592, 0.7352], ["Mg", 0.7826, 0.1657, 0.5146], ["Nb", 0.3147, 0.1439, 0.7738], ["O", 0.2932, 0.2087, 0.9045], ["Nb", 0.1944, 0.8966, 0.5213], ["Mg", 0.2285, 0.7869, 0.7591], ["O", 0.6963, 0.0076, 0.5214], ["Mg", 0.4976, 0.6549, 0.766], ["O", 0.99, 0.0565, 0.7761], ["O", 0.5128, 0.5895, 0.469], ["O", 0.6788, 0.844, 0.8866], ["O", 0.0724, 0.9862, 0.5572], ["O", 0.7018, 0.7502, 0.4787], ["Nb", 0.9555, 0.7799, 0.4925], ["Nb", 0.6071, 0.0859, 0.92], ["Mg", 0.0238, 0.1768, 0.7261], ["O", 0.3126, 0.2478, 0.6641], ["Nb", 0.6899, 0.8496, 0.5272], ["O", 0.9938, 0.2107, 0.5989], ["Nb", 0.1462, 0.6526, 0.9241], ["O", 0.1921, 0.4434, 0.6216], ["O", 0.375, 0.8427, 0.4376], ["O", 0.926, 0.2319, 0.8299], ["O", 0.0682, 0.8992, 0.633], ["Mg", 0.9292, 0.6764, 0.7842], ["O", 0.4185, 0.2747, 0.7731], ["O", 0.0817, 0.6499, 0.8712], ["O", 0.5049, 0.2413, 0.6136], ["O", 0.8848, 0.8656, 0.4442], ["O", 0.88, 0.4976, 0.7999], ["O", 0.4926, 0.0675, 0.4653], ["O", 0.8474, 0.8491, 0.9761], ["O", 0.6629, 0.9933, 0.9602], ["O", 0.2402, 0.9845, 0.9432], ["Nb", 0.3811, 0.9656, 0.7046], ["Mg", 0.057, 0.0934, 0.8303], ["Nb", 0.8557, 0.979, 0.758], ["O", 0.3866, 0.372, 0.9739], ["O", 0.5367, 0.2149, 0.9479], ["O", 0.2895, 0.8706, 0.5816], ["O", 0.5613, 0.7905, 0.8039], ["O", 0.6526, 0.475, 0.8476], ["O", 0.414, 0.4199, 0.5724], ["Mg", 0.1706, 0.6178, 0.5043], ["O", 0.5073, 0.8736, 0.7122], ["O", 0.4686, 0.0698, 0.8043], ["O", 0.1273, 0.1775, 0.9749], ["Mg", 0.5227, 0.236, 0.4699], ["O", 0.4052, 0.8545, 0.9749], ["O", 0.1965, 0.186, 0.7397], ["Mg", 0.3659, 0.8864, 0.9179], ["O", 0.7305, 0.1463, 0.8933], ["O", 0.4341, 0.6739, 0.5738], ["Mg", 0.8904, 0.2301, 0.8902], ["O", 0.4676, 0.306, 0.8618], ["O", 0.6938, 0.2025, 0.5644], ["O", 0.6643, 0.3996, 0.6118], ["O", 0.627, 0.0893, 0.6509], ["Mg", 0.8061, 0.5539, 0.8534], ["O", 0.9608, 0.1876, 0.5142], ["O", 0.3182, 0.9949, 0.6524], ["O", 0.7675, 0.9662, 0.8104], ["O", 0.0957, 0.9251, 0.848], ["O", 0.0943, 0.467, 0.4784], ["Mg", 0.0608, 0.5827, 0.6267], ["O", 0.7593, 0.4513, 0.9658]]}, "structure_after_r2scan": {"lattice_angstrom": [[11.336, 0.0, 0.0], [0.0, 11.336, 0.0], [0.0, 0.0, 33.587]], "sites_fractional": [["Ga", 0.9992, 0.9576, 0.425], ["Ga", 0.2691, 0.2759, 0.4155], ["Ga", 0.0378, 0.5411, 0.4304], ["Ga", 0.2529, 0.7479, 0.4135], ["Ga", 0.4487, 0.981, 0.4283], ["Ga", 0.7678, 0.2642, 0.4241], ["Ga", 0.4791, 0.4858, 0.425], ["Ga", 0.7546, 0.7616, 0.4215], ["As", 0.1252, 0.3932, 0.3795], ["As", 0.3725, 0.1226, 0.3788], ["As", 0.1278, 0.8747, 0.3755], ["As", 0.3786, 0.6151, 0.3768], ["As", 0.6312, 0.3807, 0.3823], ["As", 0.8821, 0.1161, 0.3858], ["As", 0.6141, 0.8834, 0.3855], ["As", 0.8757, 0.6197, 0.3827], ["Ga", 0.0025, 0.2502, 0.3409], ["Ga", 0.2512, 0.0043, 0.3355], ["Ga", 0.9938, 0.7454, 0.3376], ["Ga", 0.2499, 0.5005, 0.3351], ["Ga", 0.5053, 0.2513, 0.3392], ["Ga", 0.7499, 0.9993, 0.3407], ["Ga", 0.5042, 0.7512, 0.3392], ["Ga", 0.7513, 0.5012, 0.3378], ["As", 0.125, 0.125, 0.2953], ["As", 0.375, 0.375, 0.2953], ["As", 0.125, 0.625, 0.2953], ["As", 0.375, 0.875, 0.2953], ["As", 0.625, 0.125, 0.2953], ["As", 0.875, 0.375, 0.2953], ["As", 0.625, 0.625, 0.2953], ["As", 0.875, 0.875, 0.2953], ["Ga", 0.0, 0.0, 0.2531], ["Ga", 0.25, 0.25, 0.2531], ["Ga", 0.0, 0.5, 0.2531], ["Ga", 0.25, 0.75, 0.2531], ["Ga", 0.5, 0.0, 0.2531], ["Ga", 0.75, 0.25, 0.2531], ["Ga", 0.5, 0.5, 0.2531], ["Ga", 0.75, 0.75, 0.2531], ["As", 0.125, 0.375, 0.211], ["As", 0.375, 0.125, 0.211], ["As", 0.125, 0.875, 0.211], ["As", 0.375, 0.625, 0.211], ["As", 0.625, 0.375, 0.211], ["As", 0.875, 0.125, 0.211], ["As", 0.625, 0.875, 0.211], ["As", 0.875, 0.625, 0.211], ["Ga", 0.0, 0.25, 0.1688], ["Ga", 0.25, 0.0, 0.1688], ["Ga", 0.0, 0.75, 0.1688], ["Ga", 0.25, 0.5, 0.1688], ["Ga", 0.5, 0.25, 0.1688], ["Ga", 0.75, 0.0, 0.1688], ["Ga", 0.5, 0.75, 0.1688], ["Ga", 0.75, 0.5, 0.1688], ["As", 0.125, 0.125, 0.1266], ["As", 0.375, 0.375, 0.1266], ["As", 0.125, 0.625, 0.1266], ["As", 0.375, 0.875, 0.1266], ["As", 0.625, 0.125, 0.1266], ["As", 0.875, 0.375, 0.1266], ["As", 0.625, 0.625, 0.1266], ["As", 0.875, 0.875, 0.1266], ["Ga", 0.9998, 0.0057, 0.0836], ["Ga", 0.2451, 0.25, 0.0811], ["Ga", 0.0009, 0.5007, 0.0829], ["Ga", 0.2477, 0.7482, 0.0838], ["Ga", 0.4973, 0.005, 0.0851], ["Ga", 0.7494, 0.2501, 0.0827], ["Ga", 0.4955, 0.5012, 0.086], ["Ga", 0.7529, 0.7473, 0.0862], ["As", 0.124, 0.382, 0.037], ["As", 0.3735, 0.1165, 0.0378], ["As", 0.125, 0.8782, 0.0416], ["As", 0.3752, 0.6215, 0.0415], ["As", 0.617, 0.3804, 0.0429], ["As", 0.8712, 0.1215, 0.0375], ["As", 0.6235, 0.8731, 0.0481], ["As", 0.8704, 0.6255, 0.041], ["Ga", 0.9934, 0.2545, 0.9961], ["Ga", 0.2853, 0.9507, 0.9977], ["Ga", 0.9745, 0.7755, 0.0017], ["Ga", 0.284, 0.4781, 0.9957], ["Ga", 0.486, 0.2643, 0.0004], ["Ga", 0.7624, 0.9597, 0.0026], ["Ga", 0.506, 0.7523, 0.0039], ["Ga", 0.6991, 0.5443, 0.0034], ["Nb", 0.4674, 0.836, 0.5773], ["O", 0.0488, 0.2831, 0.6805], ["O", 0.4668, 0.0079, 0.8931], ["O", 0.0906, 0.7115, 0.7949], ["O", 0.5659, 0.3048, 0.6954], ["O", 0.8826, 0.8018, 0.7539], ["Nb", 0.2865, 0.597, 0.6966], ["O", 0.4501, 0.0062, 0.5735], ["O", 0.9116, 0.4576, 0.6203], ["Mg", 0.428, 0.8881, 0.8048], ["O", 0.4377, 0.2531, 0.5292], ["O", 0.7305, 0.8494, 0.6785], ["O", 0.8428, 0.979, 0.6209], ["O", 0.8143, 0.6055, 0.9099], ["O", 0.0275, 0.5275, 0.9489], ["O", 0.1299, 0.5525, 0.685], ["Mg", 0.406, 0.2835, 0.7136], ["Nb", 0.567, 0.3188, 0.5631], ["O", 0.4945, 0.4895, 0.7944], ["O", 0.7952, 0.205, 0.6613], ["Nb", 0.633, 0.2525, 0.6505], ["Nb", 0.5498, 0.3543, 0.8155], ["O", 0.2457, 0.509, 0.5472], ["Nb", 0.8811, 0.4635, 0.9328], ["O", 0.2467, 0.7605, 0.8978], ["O", 0.879, 0.3959, 0.8827], ["O", 0.894, 0.2722, 0.7507], ["O", 0.387, 0.5826, 0.6541], ["Nb", 0.329, 0.5474, 0.5931], ["Nb", 0.6092, 0.7436, 0.674], ["Nb", 0.8009, 0.5767, 0.6039], ["O", 0.8568, 0.8283, 0.5384], ["O", 0.6212, 0.4187, 0.5264], ["Mg", 0.2837, 0.3268, 0.5517], ["Nb", 0.2169, 0.828, 0.6324], ["O", 0.6444, 0.8855, 0.5771], ["Mg", 0.4151, 0.3138, 0.9188], ["Mg", 0.7416, 0.7455, 0.9359], ["O", 0.2937, 0.8001, 0.8197], ["O", 0.2599, 0.7844, 0.6883], ["O", 0.3966, 0.3491, 0.4424], ["O", 0.9271, 0.2917, 0.9484], ["O", 0.061, 0.7238, 0.5277], ["O", 0.4339, 0.0956, 0.7212], ["O", 0.296, 0.9373, 0.7547], ["O", 0.2413, 0.1618, 0.5765], ["Mg", 0.4313, 0.7292, 0.4797], ["O", 0.2328, 0.116, 0.8239], ["O", 0.6823, 0.6321, 0.6388], ["O", 0.2787, 0.7482, 0.5073], ["Nb", 0.7861, 0.0174, 0.6689], ["O", 0.0624, 0.8891, 0.4767], ["O", 0.2407, 0.0124, 0.5095], ["O", 0.1495, 0.2075, 0.448], ["Nb", 0.8318, 0.3196, 0.7967], ["O", 0.9268, 0.6141, 0.4712], ["O", 0.494, 0.8059, 0.6313], ["O", 0.1315, 0.2846, 0.5286], ["Nb", 0.0423, 0.29, 0.4784], ["O", 0.3392, 0.6529, 0.7465], ["Nb", 0.7008, 0.812, 0.833], ["O", 0.9035, 0.3234, 0.4495], ["O", 0.3005, 0.4245, 0.7099], ["O", 0.8026, 0.6882, 0.8259], ["O", 0.0806, 0.7558, 0.9607], ["Mg", 0.6114, 0.056, 0.592], ["Mg", 0.353, 0.1244, 0.6187], ["O", 0.2647, 0.5532, 0.9471], ["O", 0.1978, 0.6661, 0.6156], ["Mg", 0.3874, 0.0847, 0.5246], ["O", 0.0378, 0.1221, 0.892], ["Nb", 0.1918, 0.3548, 0.6701], ["Nb", 0.1642, 0.1222, 0.9268], ["O", 0.9202, 0.6869, 0.6095], ["O", 0.6248, 0.6702, 0.9761], ["O", 0.1554, 0.6523, 0.4442], ["Nb", 0.0806, 0.1367, 0.5576], ["Mg", 0.3878, 0.1306, 0.8571], ["Mg", 0.6593, 0.5718, 0.5022], ["O", 0.5251, 0.8053, 0.5216], ["O", 0.9213, 0.0273, 0.7037], ["O", 0.6791, 0.2323, 0.4673], ["O", 0.6601, 0.2537, 0.785], ["O", 0.5959, 0.6528, 0.7177], ["Mg", 0.9265, 0.2923, 0.6379], ["Mg", 0.9432, 0.8621, 0.592], ["Nb", 0.1473, 0.7714, 0.8461], ["Mg", 0.5859, 0.1082, 0.7618], ["O", 0.7488, 0.5997, 0.5534], ["O", 0.7161, 0.0251, 0.7349], ["Mg", 0.7732, 0.1611, 0.5093], ["Nb", 0.3076, 0.1263, 0.7749], ["O", 0.2888, 0.2033, 0.9041], ["Nb", 0.1783, 0.8719, 0.5221], ["Mg", 0.2254, 0.7742, 0.765], ["O", 0.7117, 0.9976, 0.5016], ["Mg", 0.5054, 0.6398, 0.7678], ["O", 0.9893, 0.0418, 0.7776], ["O", 0.5205, 0.5848, 0.4663], ["O", 0.677, 0.8275, 0.8865], ["O", 0.0631, 0.9634, 0.5595], ["O", 0.7264, 0.7353, 0.4799], ["Nb", 0.9373, 0.7614, 0.4912], ["Nb", 0.6016, 0.0787, 0.9204], ["Mg", 0.0164, 0.1644, 0.7283], ["O", 0.303, 0.2391, 0.6627], ["Nb", 0.6944, 0.857, 0.5226], ["O", 0.9952, 0.1898, 0.5978], ["Nb", 0.1405, 0.644, 0.9273], ["O", 0.1858, 0.4285, 0.6206], ["O", 0.3723, 0.8383, 0.4386], ["O", 0.9083, 0.2169, 0.8307], ["O", 0.0699, 0.8712, 0.6348], ["Mg", 0.9289, 0.6544, 0.7847], ["O", 0.4068, 0.2617, 0.7746], ["O", 0.0709, 0.6401, 0.8749], ["O", 0.5095, 0.2054, 0.613], ["O", 0.8827, 0.8506, 0.441], ["O", 0.8869, 0.4795, 0.7988], ["O", 0.4629, 0.0714, 0.4722], ["O", 0.8461, 0.8433, 0.9757], ["O", 0.658, 0.9866, 0.9604], ["O", 0.236, 0.9797, 0.9433], ["Nb", 0.373, 0.9498, 0.7034], ["Mg", 0.0452, 0.0788, 0.8326], ["Nb", 0.8588, 0.959, 0.7585], ["O", 0.385, 0.3668, 0.9741], ["O", 0.5329, 0.2081, 0.9482], ["O", 0.2839, 0.8585, 0.5793], ["O", 0.5588, 0.776, 0.8045], ["O", 0.687, 0.4161, 0.8364], ["O", 0.4206, 0.4111, 0.5876], ["Mg", 0.1706, 0.5976, 0.5026], ["O", 0.4999, 0.8584, 0.7077], ["O", 0.4613, 0.0529, 0.8036], ["O", 0.1269, 0.1752, 0.9759], ["Mg", 0.5081, 0.2385, 0.4717], ["O", 0.4018, 0.8497, 0.9755], ["O", 0.1924, 0.1687, 0.7396], ["Mg", 0.36, 0.8778, 0.9189], ["O", 0.7255, 0.1374, 0.8938], ["O", 0.4246, 0.6647, 0.5735], ["Mg", 0.8858, 0.2215, 0.892], ["O", 0.4712, 0.2901, 0.8615], ["O", 0.6717, 0.1865, 0.5572], ["O", 0.664, 0.3764, 0.6124], ["O", 0.6284, 0.0689, 0.652], ["Mg", 0.8132, 0.5325, 0.8532], ["O", 0.9542, 0.1675, 0.5127], ["O", 0.3106, 0.9795, 0.6514], ["O", 0.7689, 0.9463, 0.8108], ["O", 0.0731, 0.9098, 0.8506], ["O", 0.0919, 0.4512, 0.4764], ["Mg", 0.0545, 0.5683, 0.6289], ["O", 0.75, 0.4423, 0.9656]]}, "definitions": "The barrier for holes is the channel's valence edge less the insulator's, and that for electrons is the insulator's conduction edge less the channel's. By our own rule, the glass's valence edge passes over one filled level for every 20 anions, which in oxides usually puts it 0.2 to 0.7 eV under the highest, and with nitrogen can put it further. Its conduction edge passes over up to as many empty levels that are spread over fewer than ten atoms.", "run_times": ["r²SCAN and HSE06 on the channel's crystal in our DFT code (8 atoms): 46 s on 16 vCPUs (Intel Xeon).", "melt, quench and vibrations of the glass with PET-MAD, 6 runs (110 atoms): 2,274 to 3,875 s each on 4 vCPUs (AMD EPYC).", "r²SCAN relaxation of the glass in our DFT code, 6 runs (110 atoms): 249 to 923 s each on 16 vCPUs (AMD EPYC, Intel Xeon).", "levels of the glass in our DFT code, once with HSE06 and twice with dielectric-dependent PBE0, 6 runs (110 atoms): 264 to 522 s each on 16 vCPUs (AMD EPYC, Intel Xeon).", "melt and quench of the insulator on the channel with PET-MAD, 10 runs (243 atoms): 512 to 2,111 s each on 16 vCPUs (AMD EPYC, Intel Xeon).", "r²SCAN relaxation of the stack in our DFT code, 10 runs (243 atoms): 251 to 1,042 s each on 16 vCPUs (AMD EPYC, Intel Xeon)."]}